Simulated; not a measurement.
{"formula": "Nb6AuIn", "space_group": "Pm-3", "property": "Bader charges", "method": {"name": "r²SCAN, with Bader's analysis of the density", "program": "our DFT code", "known_error": "In our tests on over 100 crystals, our DFT code's and VASP's mean charges of an element differed by 0.01 e in the median, and by about 0.3 e at most, in perchlorates, where our DFT code's match a calculation with all the electrons."}, "notes": ["A Bader charge is not an oxidation state: in a salt it's usually smaller, and in an alloy it also counts how the atoms share the space.", "Our own script averages the atoms' charges, and gives any maximum of the density on a bond between two like atoms of a non-metal or metalloid to those atoms.", "Electrons between the atoms, as in an electride, count as an atom's unless the density has a maximum there.", "The values leave out spin–orbit coupling."], "structure": {"cell": {"a": 5.259}, "sites": [["Nb", "6f", 0.2437, 0, 0.5], ["Au", "1a", 0, 0, 0], ["In", "1b", 0.5, 0.5, 0.5]], "relaxed_in": "r²SCAN", "starting_structure": "a calculated one, made by putting other elements into a structure from the Materials Project or the Crystallography Open Database and relaxing it with the learned potential PET-OMat"}, "values": {"mean_charges_e": {"Nb": 0.42, "Au": -1.72, "In": -0.81}, "mean_basin_volumes_Å3": {"Nb": 17.0, "Au": 22.7, "In": 20.5}}, "ground_state": {"method": "r²SCAN", "program": "our DFT code", "energy_above_hull_meV_per_atom": 34, "magnetic_order": "none"}, "run_times": {"this_property": ["Our DFT code, r²SCAN single point with Bader charges (8 atoms, 686 k-points): 14 s on 4 vCPUs (AMD EPYC)."]}}